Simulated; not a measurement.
{"formula": "LaCo2Ga", "space_group": "R-3m", "property": "magnetic ground state among collinear orders", "method": {"name": "r²SCAN", "program": "dft", "known_error": "On metals of V to Ni other than oxides and halides in our tests, it told rightly whether a magnet has a net moment or is an antiferromagnet in 82 of 96, made strong magnets' net moments 14% too large on average, and gave moments to 13 of 22 that have no magnetic order. Its competing phases and elements may have used any of our builds. Put on one zero, their energies agreed within 0.13 meV per atom in nine of ten, but about one magnetic run in fifty ended in another state."}, "notes": ["The moments are spins alone, and a site's is that within a sphere whose radius is about 0.4 of its atom's shortest bond.", "r²SCAN puts the magnetic metals Cr, Fe and Co too low in energy beside many of their compounds, so one that has been made can seem unstable, most of all where that element is among its competing phases.", "Plain r²SCAN's moments in the antiferromagnetic metals that we tested were about right where the measured ones are large, but 1 to 2 μB too high where those are about 2 μB or less. Plain r²SCAN also gives moments, small or large, to many metals that have no magnetic order."], "caution": "Some of these results are doubtful; see the notes after them.", "structure": {"cell": {"a": 4.194, "c": 15.423}, "sites": [["La", "3a", 0, 0, 0], ["Co", "6c", 0, 0, 0.178], ["Ga", "3b", 0, 0, 0.5]], "relaxed_in": "r²SCAN", "starting_structure": "a calculated one from the Alexandria database"}, "values": {"magnetic_order": "antiferromagnetic", "kind_of_order_is_decided_in_this_method": true, "net_moment_μB_per_formula_unit": 0.0, "site_moments_μB": {"Co": [1.72, -1.72]}, "list_of_orders": [{"order": "the ground state's order (spins opposed in none of the Co–Co pairs at 2.45 Å and all at 5.35 Å)", "energy_meV_per_magnetic_atom": -9.4}, {"order": "parallel spins", "energy_meV_per_magnetic_atom": 0}, {"order": "spins opposed in 1/3 of the Co–Co pairs at 2.45 Å and 1/3 at 5.35 Å", "energy_meV_per_magnetic_atom": 106}, {"order": "spins opposed in 1/3 of the Co–Co pairs at 2.45 Å and 2/3 at 5.35 Å", "energy_meV_per_magnetic_atom": 112}, {"order": "spins opposed in all of the Co–Co pairs at 2.45 Å and none at 5.35 Å (0.3 μB on Co)", "energy_meV_per_magnetic_atom": 243}]}, "ground_state": {"method": "r²SCAN", "program": "dft", "energy_above_hull_meV_per_atom": 99}, "notes_on_the_results": {"notes": ["By their coarse meshes of k-points, the list's energies can be several meV off.", "Another structure of this formula, one from Alexandria in space group Pmma, lies 46 meV per atom below the crystal.", "Spins are parallel out to 4.85 Å, and opposed in all of the Co–Co pairs at 5.37 Å and in all at 5.49 Å. The spins form alternating (001) layers, 5.1 Å apart.", "This is the lowest state found from nine collinear starts. The list's distances and energies, per Co, are from rougher runs with fewer k-points, on the structure relaxed from parallel spins. With the two compared states relaxed and with the full k-points, this state lies 10.3 meV per Co below parallel spins. The list leaves out further states, from +198 up."]}}